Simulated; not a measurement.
{"formula": "Zn2SnO4", "space_group": "P4_122", "property": "point defect", "of": {"defect": "Ho on Zn's site", "site": ["Zn", "4c", 0.2538, 0.2538, 0.375]}, "method": {"name": "HSE06 supercell at one k-point, with the atoms relaxed from where r²SCAN left them after a search in PBEsol, and corrected for its size, with r²SCAN's changes of energy in a larger supercell of 280 atoms, with the 4f electrons of Ho held in the core, as many as Ho³⁺ has", "program": "VASP 6.6.1, with our DFT code for the band gap and the permittivities, and pydefect 0.10.1 for the correction", "known_error": "This sort of defect wasn't checked systematically, but donors' levels deeper than 0.1 eV were 0.3 eV from measured ones on average, and anion vacancies' 0.5 eV; any level at which the 4f shell of Ho gains or loses an electron is missing, and so is any charge that needs one; those tests had no larger supercell and no relaxation in the hybrid."}, "notes": ["Only the nearest neighbours are listed, so longer bonds may be left out. An element's sites are numbered in the order in which the structure lists them.", "The remaining notes are on the crystal's structure and ground state.", "The gap of an oxide of Zn, Cd, In or tetravalent Sn in r²SCAN is often half the real one."], "caution": "Some of these results are doubtful; see the notes after them.", "values": {"host_band_gap_eV": 3.32, "stable_charges": [1, 0], "transition_levels": [{"charges": "+1/0", "above_valence_band_eV": 3.29, "below_conduction_band_eV": 0.03, "kind": "shallow donor"}]}, "structure": {"cell": {"a": 6.133, "c": 8.615}, "sites": [["Zn", "4a", 0, 0.2249, 0], ["Zn", "4c", 0.2538, 0.2538, 0.375], ["Sn", "4b", 0.5, 0.234, 0], ["O", "8d", 0.0102, 0.2554, 0.7561], ["O", "8d", 0.2574, 0.4776, 0.9901]], "relaxed_in": "r²SCAN", "starting_structure": "a calculated one from the Alexandria database"}, "ground_state": {"method": "r²SCAN", "program": "our DFT code", "energy_above_hull_meV_per_atom": 8, "magnetic_order": "none"}, "notes_on_the_results": {"notes": ["Charges from +1 to −1 were calculated, in a supercell of 112 atoms whose images lie 12.2 Å apart. There, at one mean-value k-point, away from Γ, VASP relaxed 19 defect structures with PBEsol, and then, with r²SCAN, the best at each charge that the defect held. A relaxation stops, often at its first step in the second functional, once it is predicted to gain under 4 meV more in the first or 8 meV in the second, and that gain is counted. One that runs out of steps may have up to 50 meV left. The size correction (after Kumagai and Oba) uses a static permittivity of 11.0. Each of two sites of Zn had its own search through the charges. The numbers here are for the site Zn2, on which the defect costs least in r²SCAN, to within 0.05 eV, at a charge of +1.", "VASP then relaxed the perfect cell and two of the defect's structures in HSE06, on the same lattice. The perfect cell's atoms moved by up to 0.02 Å, which gained 0.13 eV, and the defect's structures were given the same moves beforehand. The valence-band top is the perfect cell's highest level, moved by r²SCAN's step from its k-point to the true top. The gap of 3.32 eV is HSE06's by our DFT code on r²SCAN's structure, plus the 0.06 eV by which relaxing widened it at the cell's k-point. These values leave out spin–orbit coupling, which hardly changes the ground state's gap.", "With r²SCAN, VASP also relaxed the states that are stable or nearly so in a larger supercell, of 280 atoms whose images lie 16.2 Å apart, and corrected them likewise. That changed their energies by −0.03 eV at +1. HSE06 wasn't run in that cell, and its energies at those charges are given the same changes.", "As the Fermi level rises through the gap, the defect's charge goes from +1 to 0. (+1/0) is shallow: no deeper state of its electron was found, and a hydrogen-like model with a calculated band mass of 0.25 free-electron masses binds it by roughly 0.028 eV. No negative state was found to be stable in the gap.", "Counting from the valence-band top, the study from r²SCAN's energies, in HSE06's gap of 3.26 eV on r²SCAN's structure, has (+1/0) shallow, about 0.028 eV from the conduction-band bottom by a hydrogen-like model.", "At a charge of +1, it has 4 O at 2.09 to 2.12 Å, where Zn had 4 O at 1.98 to 2.02 Å.", "In HSE06 some of the charge is in a band at a charge of 0, so that state is left out.", "The defect's own relaxation in HSE06 gained 0.03 eV at +1.", "The 4f electrons of Ho are held in the core, so any band edge, level or trapping that they would bring is left out. At a charge of −1 the extra electrons spread widely from each of the search's usual starting structures that settled in PBEsol, whose conduction band lies too low. So three distorted starting structures were relaxed again at a k-point where that band lies 0.85 eV higher. None gave a settled structure with those electrons localised in the gap. A DX centre isn't ruled out.", "The levels on the other site are only for information, and are from r²SCAN's energies in the first supercell, counted from HSE06's valence-band top. On Zn1 it costs 0.21 eV more in mid-gap, and has (+1/0) shallow, about 0.028 eV from the conduction-band bottom by a hydrogen-like model.", "These further numbers aren't settled. A state at a charge of 0 isn't counted, since some of the charge is in a band. If it is counted, then by HSE06's own states, at +1 and 0, (+1/0) lies 0.45 eV inside the conduction band. The energy of so spread an electron depends on the cell. At its one k-point, the perfect crystal's lowest empty level lies 0.65 eV above the conduction-band bottom, and the electron gains up to 0.10 eV by exchange with itself.", "A shallow level's depth isn't the hybrid's own, since the model takes its mass and permittivity from the study in r²SCAN. HSE06 often makes so wide a gap too narrow, by a few tenths of an eV or, in the widest, by over 2 eV, so levels may lie further from one edge or both than is given, and one just inside the true gap may be missed."]}, "run_times": {"this_property": ["Our DFT code, HSE06 single point with band energies (28 atoms, 32 k-points, bands at 2 k-points): 2.3 min on 16 vCPUs (AMD EPYC).", "Our DFT code, r²SCAN single point with band energies (28 atoms, 64 k-points, bands at 4 k-points): 20 s on 4 vCPUs (AMD EPYC).", "Our DFT code, r²SCAN DFPT Γ-point phonons, permittivity and Born charges with their ground state (28 atoms, 54 k-points, further k-points of its own for the field's response): 2.7 min on 16 vCPUs (AMD EPYC).", "pydefect, finite-size charge corrections, 19 runs: 2 to 4 s each on 4 vCPUs, summing to 55 s.", "Its runs, timed or not, include those on the perfect crystal, and the semilocal search for the defect's structures."]}}